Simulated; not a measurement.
{"formula": "GaP", "space_group": "F-43m", "property": "point defect", "of": {"defect": "interstitial P"}, "method": {"name": "HSE06 supercell at one k-point, with the atoms relaxed from where r²SCAN left them after a search in PBEsol, and corrected for its size, with r²SCAN's changes of energy in a larger supercell of 128 atoms", "program": "VASP 6.6.1, with our DFT code for the band gap and the permittivities, and pydefect 0.10.1 for the correction", "known_error": "This sort of defect wasn't checked systematically, but donors' levels deeper than 0.1 eV were 0.3 eV from measured ones on average, and anion vacancies' 0.5 eV; those tests had no larger supercell and no relaxation in the hybrid."}, "notes": ["VASP then relaxed the perfect cell and eight of the defect's structures in HSE06, on the same lattice. The perfect cell's atoms hardly moved. The valence-band top is the perfect cell's highest level, moved by r²SCAN's step from its k-point to the true top, and the gap of 2.3 eV is HSE06's by our DFT code.", "Each charge's spin was chosen in PBEsol, at a k-point that splits degenerate levels, so a higher one may be the true one. Only the nearest neighbours are listed, so longer bonds may be left out.", "The remaining notes are on the crystal's structure and ground state.", "The gap in r²SCAN is typically 20 to 30% too narrow, by our tests."], "caution": "Some of these results are doubtful; see the notes after them.", "values": {"host_band_gap_eV": 2.27, "stable_charges": [3, 1, 0, -1], "further_charges_may_be_stable": true, "transition_levels": [{"charges": "+3/+1", "above_valence_band_eV": 0.14, "below_conduction_band_eV": 2.13}, {"charges": "+1/0", "above_valence_band_eV": 0.75, "below_conduction_band_eV": 1.51}, {"charges": "0/-1", "above_valence_band_eV": 1.4, "below_conduction_band_eV": 0.86}], "capture_of_a_carrier": {"charge_before": -1, "captures": "hole", "zero_phonon_line_eV": 1.4, "relaxation_energy_eV": 0.28, "mean_phonon_energy_meV": 29, "huang_rhys_factor": 9.7, "classical_barrier_to_nonradiative_capture_eV": 1.11, "emission_peak_if_radiative_eV": 1.12, "emission_width_at_300_K_eV": 0.3}}, "structure": {"cell": {"a": 5.452}, "sites": [["Ga", "4a", 0, 0, 0], ["P", "4c", 0.25, 0.25, 0.25]], "relaxed_in": "r²SCAN", "starting_structure": "a measured one from the Crystallography Open Database"}, "ground_state": {"method": "r²SCAN", "program": "our DFT code", "energy_above_hull_meV_per_atom": 0, "magnetic_order": "none"}, "notes_on_the_results": {"notes": ["Charges from +3 to −3 were calculated, in a supercell of 54 atoms whose images lie 11.6 Å apart. There, at one mean-value k-point, away from Γ, VASP relaxed 27 defect structures with PBEsol, and then, with r²SCAN, the best at each charge that the defect held. A relaxation stops, often at its first step in the second functional, once it is predicted to gain under 4 meV more in the first or 8 meV in the second, and that gain is counted. One that runs out of steps may have up to 50 meV left. The size correction (after Kumagai and Oba) uses a static permittivity of 11.4.", "With r²SCAN, VASP also relaxed the states that are stable or nearly so in a larger supercell, of 128 atoms whose images lie 15.4 Å apart, and corrected them likewise. That changed their energies by +0.06 eV at +3, +0.16 eV at +2, +0.14 eV at +1, +0.09 eV at 0 and +0.05 eV at −1. HSE06 wasn't run in that cell, and its energies at those charges are given the same changes.", "As the Fermi level rises through the gap, the defect's charge goes from +3 to +1, then 0, then −1. (+3/+1) lies 0.14 eV above the valence-band top and 2.13 eV below the conduction-band bottom. It takes more than one electron at once, but there the charge +2 lies 0.01 eV higher, so near that a negative U isn't shown. (+1/0) lies 0.75 eV above the valence-band top and 1.51 eV below the conduction-band bottom. (0/−1) lies 1.40 eV above the valence-band top and 0.86 eV below the conduction-band bottom.", "Counting from the valence-band top, the study from r²SCAN's energies, in the same gap, has (+3/+2) at 0.03 eV; (+2/+1) at 0.09 eV; (+1/0) at 0.66 eV; (0/−1) at 1.34 eV.", "At a charge of −1, it has 3 Ga at 2.20 to 2.45 Å and 1 P at 2.29 Å, and one P atom has moved 1.2 Å away from it. At a charge of 0, with one unpaired electron and 67% of the atoms' spin on two P, it has 1 P at 2.14 Å and 3 Ga at 2.25 to 2.50 Å, and one P atom has moved 1.2 Å away from it. At a charge of +1, it has 3 P at 2.26 Å and 3 Ga at 2.52 Å. At a charge of +3, it has 4 P at 2.28 to 2.31 Å.", "The defect's own relaxation in HSE06 gained 0.01 eV at +3, 0.00 eV at +2, 0.01 eV at +1, 0.01 eV at 0, 0.02 eV at −1, 0.02 eV at −2 and 0.02 eV at −3.", "At a charge of −1 the defect can capture a hole from the valence-band top, which frees 1.40 eV. The atoms then move, by 2.2 amu^½ Å in mass-weighted distance, and give 0.28 eV to phonons, so the emission peaks at 1.12 eV. Of that relaxation, 0.04 eV is the correction for the cell's size, mostly for the ions' polarisation beyond it. The motion and its forces are only those within the cell. By the forces that set off that motion, the phonons' mean energy is 29 meV, and so the Huang–Rhys factor is 9.7. That makes the band 0.21 eV wide at half its height in the cold, and 0.30 eV at 300 K. The two states' parabolas cross 1.1 eV up, which is the classical barrier to capture without light. Any error in HSE06's gap passes into these energies. Stiff modes rule the phonons' mean energy, so the Huang–Rhys factor is a lower bound. In our one test, HSE06 put the emission of C in GaN 0.6 eV too low.", "That near the valence-band top, and at so high a charge, (+3/+1) may not lie in the gap at all, given the error of the correction for the cell's size."]}, "run_times": {"this_property": ["Our DFT code, r²SCAN single point (2 atoms, 6×6×6 k-mesh): 5 s on 4 vCPUs (Intel Xeon).", "Our DFT code, HSE06 single point with band energies (2 atoms, 6×6×6 k-mesh, bands at 2 k-points): 8 s on 16 vCPUs (AMD EPYC).", "Our DFT code, r²SCAN single point with band energies (2 atoms, 432 k-points, bands at 4 k-points): 2 s on 4 vCPUs (AMD EPYC 9R45).", "Our DFT code, r²SCAN DFPT Γ-point phonons, permittivity and Born charges with their ground state (2 atoms, 7×7×7 k-mesh, 12×12×12 k-mesh for the density and further k-points of its own for the field's response): 9 s on 4 vCPUs (Intel Xeon 6975P-C).", "pydefect, finite-size charge corrections, 49 runs: 1 to 3 s each on 4 vCPUs, summing to 1.8 min.", "Its runs, timed or not, include those on the perfect crystal, and the semilocal search for the defect's structures."]}}